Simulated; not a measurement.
{"property": "capture of carriers at a defect's level", "host": "wurtzite ZnO", "formula": "ZnO", "space_group": "P6_3mc", "defect": "S on a site of O next to a vacancy of O", "symbol": "S_O–v_O", "level": "(+1/0)", "series": ["Capture at the levels of S_O–v_O in wurtzite ZnO", "Capture at the (+1/0) level of S_O in wurtzite ZnO, alone and with a neighbouring defect", "Capture at the (+1/0) level of v_O in wurtzite ZnO, alone and with a neighbouring defect"], "method": "Every value is calculated by DFT, and not measured, in our plane-wave PAW DFT code. Each is under its method's name: the screened hybrid HSE06; DD-r²SCAN, which is r²SCAN with a share of 1/ε∞ = 0.229 of unscreened exact exchange; the middle-range hybrid HISS; or plain r²SCAN, whose gap is too narrow. The cell has 140 sites, on r²SCAN's lattice, with one mean-value k-point and smooth cutoffs centred on 510 eV (HSE06 and HISS) and 540 eV (DD-r²SCAN and r²SCAN). Each charge's start came from a search of many sites, shapes and spins in r²SCAN and HSE06, on an earlier build. HSE06 relaxed those starts. To find two states that a downhill path joins, one charge's structure is then given the other charge and relaxed. Each method relaxed both states at those spins, and followed each along the line through the minima, with closed shells kept unpolarised. Lower electronic states were searched for at both minima's structures, and not at the other points. The points take a looser SCF tolerance than the default, which moved a test's energy by under 0.2 meV. Where the carrier leaves its orbital on the defect, the difference of the two curves is extended as a straight line. Levels have Kumagai and Oba's correction (Phys. Rev. B 89, 195205), and count from that method's own band edges. The ions beyond the cell are added, as a second vibration that a point charge displaces, to the relaxation energies, Huang–Rhys factors, light, barriers and cross-sections. Cross-sections follow Alkauskas, Yan and Van de Walle (Phys. Rev. B 90, 075202), on each method's anharmonic curves. All take HSE06's electron–phonon coupling with the bands within 26 meV of the edge, uncorrected for the cell's charge, and a point charge's Sommerfeld factor at HSE06's harmonic mean mass. That analysis is by our own code. There is no spin–orbit coupling, dispersion term, vibrational entropy or narrowing of the gap by vibrations.", "lab_check": {"result": "This kind missed most of the marks that were set before it was compared with measurements. Only its levels passed. The figures are HSE06's, mostly for Si, Ge and GaN, and no gate oxide or silicon nitride was checked.", "levels": "Passed in HSE06 and DD-r²SCAN, and missed in the other two. 55 of 57 were found, and missed by 0.13 eV on average (10% of the gap), and by up to 0.67. DD-r²SCAN's missed by 0.13, HISS's by 0.18 and r²SCAN's by 0.28. Differences within a host missed by 0.14 eV, which is 90% of their mean size, though those over 0.2 eV had the right sign in 93% of pairs. The only three in oxides (Ga₂O₃ and ZnO) were all about 0.4 eV too shallow (34 to 71% of their depth). HSE06's gaps of GaN and AlN are 8% too narrow, and the other hybrids' 5 to 16% too wide. Oxides' gaps may be further off.", "relaxation_energies": "Missed. 20 were too large by 0.17 eV on average (53% of the measured mean), as an offset and not a factor, and the other hybrids' were larger still. In GaN about 0.07 eV of that comes from how the measured ones are defined. Changes within a host were good to 28%, and those over 0.1 eV had the right sign in 96% of pairs. Ten phonon energies were 37% too low, largely as they leave out the ions beyond the cell.", "light": "Missed. All 16 energies were too low, by 0.45 eV on average (17%; DD-r²SCAN's missed by 12% and HISS's by 11%) and by up to 1.3 in ZnO, though changes over 0.2 eV within a host all had the right sign. Ten widths in GaN were within 11% on average, but their order was unreliable.", "cross_sections": "Missed badly. 30 of 44 got a value. The 16 that release under three times their relaxation energy were off by a median factor of 10, and by up to 10⁵. The other 14 were off by a median factor of about 6,000, and by up to 10¹⁰ or more, nearly all too low, as were all 7 at attractive centres.", "barriers": "Missed. The cross-sections' own had a value for only 11, which missed by 0.02 eV on average, or as much as their size. Of the 16 classical barriers on the curves, 8 were under 0.1 eV, and the rest were 0.12 to 2.3 eV. So a high barrier or a small cross-section here doesn't show that the real capture is slow."}, "known_error": "A random sample, of 69 levels of 25 defects, was repeated in HSE06 in a cell about twice as large, at one k-point. In gaps over 2 eV the levels moved by 0.3% of the gap on average, the relaxation energies by 1.5% of their mean and the barriers by 5% of theirs. In narrower gaps those were 1.3%, 7% and 27%, the last mostly in a few cases. Cross-sections typically moved under twofold, but at worst by over 10⁵ (in Ge). By the later, fuller set of those repeats, about one in nine distances between the minima, and one in seven Huang–Rhys factors, moved by 10% or more. Searching 26 crossings in all coordinates changed their barriers by about 20% of their mean, and lowered 5 by over 0.1 eV. In a small cell, VASP's HSE06 repeated 172 sums of the two relaxation energies to 0.3% of their mean in the wider gaps, and to 0.5% in the narrower. In one more it ended in another electronic state, and was 55% higher. A barrier that rests on an extended curve is rough. Searching 61 defects again, with three times the random moves, found a lower state at 7 of their 183 stable charges (4%).", "definitions": "Q is the mass-weighted distance along the straight line from the higher charge's minimum (x = 0) to the lower's (x = 1). A charge's relaxation energy is its energy at the other's structure above its own minimum. Its phonon energy is from the cell's curvature along Q about that minimum, and its Huang–Rhys factor counts the phonons in its relaxation. A barrier on the curves is the least classical energy at which the two states meet, with the carrier at its band's edge. Tunnelling or a crossing off the line can make a real activation energy far lower, and a repulsive centre's field adds to it. Marcus's is (released − λ)²/4λ, for the mean relaxation energy λ, where the two are within twofold. A capture is inverted if it releases more than the final charge's relaxation energy. Light's energies are vertical ones, between the level and that band's edge. They're given where they lie in the gap and both charges keep the carrier on the defect, and don't show that it glows. A width is at half height, for a Gaussian. It takes one vibration along the line for all those in the cell, and so is narrower than they would give wherever soft and stiff ones both take part. A cross-section is for direct capture by many phonons alone, into one final structure, and is the coefficient over √(3kT/m), with the density-of-states mass. It leaves out capture through excited or hydrogen-like states, other vibrations, Auger capture and light, so a real one can be far larger. The carrier is taken to be in its band, though many oxides trap holes by themselves. A host's atom between the sites, with an empty site beside it, has sometimes just swung aside by about 1 Å, with its bonds whole. A small v is a vacancy.", "notes_with_values_in_HSE06_unless_they_name_another_method": ["Some of these results are doubtful; see the notes after them."], "band_gap_eV": {"HSE06": 2.54, "DD-r²SCAN": 3.35, "HISS": 3.46, "r²SCAN": 1.26}, "level_above_valence_band_eV": {"HSE06": 1.4, "DD-r²SCAN": 1.94, "HISS": 2.05, "r²SCAN": 0.46}, "distance_between_the_minima_u½Å": {"HSE06": 5.17, "DD-r²SCAN": 5.33, "HISS": 5.29, "r²SCAN": 5.3}, "longest_move_of_an_atom_Å": {"HSE06": 0.35, "DD-r²SCAN": 0.34, "HISS": 0.33, "r²SCAN": 0.39}, "part_of_each_relaxation_energy_from_ions_beyond_the_cell_eV": 0.21, "states": [{"charge": 1, "net_spin_μB": 1, "structure_in_HSE06": "One S lies on a 4-fold site of O, with 4 Zn at 2.23 to 2.30 Å. A 4-fold site of O is empty, 3.05 Å from the S.", "relaxation_energy_eV": {"HSE06": 1.0, "DD-r²SCAN": 1.1, "HISS": 1.19, "r²SCAN": 0.75}, "phonon_energy_meV": {"HSE06": 15, "DD-r²SCAN": 15, "HISS": 16, "r²SCAN": 12}, "Huang_Rhys_factor": {"HSE06": 57.0, "DD-r²SCAN": 62.0, "HISS": 65.0, "r²SCAN": 46.0}}, {"charge": 0, "net_spin_μB": 0, "structure_in_HSE06": "One S lies on a 4-fold site of O, with 4 Zn at 2.25 to 2.27 Å. A 4-fold site of O is empty, 3.13 Å from the S. Of the host's other atoms, these have drawn together: Zn–Zn from 3.21 to 2.69 Å and Zn–Zn from 3.21 to 2.69 Å.", "relaxation_energy_eV": {"HSE06": 1.06, "DD-r²SCAN": 1.12, "HISS": 1.2, "r²SCAN": 0.92}, "phonon_energy_meV": {"HSE06": 20, "DD-r²SCAN": 20, "HISS": 20, "r²SCAN": 18}, "Huang_Rhys_factor": {"HSE06": 46.0, "DD-r²SCAN": 49.0, "HISS": 51.0, "r²SCAN": 42.0}}], "electron_capture": {"reaction": "S_O–v_O(+1) + e⁻ → S_O–v_O(0)", "centre": "attractive", "energy_released_eV": {"HSE06": 1.15, "DD-r²SCAN": 1.41, "HISS": 1.41, "r²SCAN": 0.8}, "barrier_rests_on_an_extended_curve_in": "HSE06", "barrier_on_the_curves_eV": {"HSE06": 0.0, "DD-r²SCAN": 0.03, "HISS": 0.01, "r²SCAN": 0.0}, "Marcus's_barrier_eV": {"HSE06": 0.0, "DD-r²SCAN": 0.02, "HISS": 0.01, "r²SCAN": 0.0}, "emitted_light_eV": {"HSE06": 0.09, "DD-r²SCAN": 0.29, "HISS": 0.21}, "absorbed_light_that_frees_the_carrier_eV": {"HSE06": 2.15, "DD-r²SCAN": 2.5, "HISS": 2.61}, "doubts_on_the_cross_section": "A value over 1.7e-13 cm² passes what s-wave scattering allows at 300 K, so it only shows that the capture is very fast.", "direct_multiphonon_cross_section_at_300_K_cm²": {"HSE06": 2.8e-12, "DD-r²SCAN": 1.6e-12, "HISS": 2.2e-12, "r²SCAN": 2.4e-12}, "its_range_among_the_hybrids_in_decades": 0.2, "in_HSE06": {"coupling_eV_per_u½Å": 0.099, "coupling_taken_at": "S_O–v_O(0)", "Sommerfeld_factor_at_300_K": 8.9, "coefficient_at_300_K_cm³_per_s": 6.6e-05, "cross_section_cm²": {"150 K": 6.3e-12, "450 K": 1.6e-12}, "its_activation_energy_near_300_K_eV": -0.03}}, "hole_capture": {"reaction": "S_O–v_O(0) + h⁺ → S_O–v_O(+1)", "centre": "neutral", "energy_released_eV": {"HSE06": 1.4, "DD-r²SCAN": 1.94, "HISS": 2.05, "r²SCAN": 0.46}, "barrier_on_the_curves_eV": {"HSE06": 0.06, "r²SCAN": 0.04}, "Marcus's_barrier_eV": {"HSE06": 0.03, "DD-r²SCAN": 0.16, "HISS": 0.15, "r²SCAN": 0.04}, "emitted_light_eV": {"HSE06": 0.4, "DD-r²SCAN": 0.85, "HISS": 0.85}, "its_width_at_0_K_eV": {"DD-r²SCAN": 0.39, "HISS": 0.41}, "absorbed_light_that_frees_the_carrier_eV": {"HSE06": 2.45, "DD-r²SCAN": 3.06, "HISS": 3.25}, "doubts_on_the_cross_section": "The coupling along the line is very weak, as it is where symmetry forbids it, so other vibrations, or a band just past the edge, may carry the capture.", "direct_multiphonon_cross_section_at_300_K_cm²": {"HSE06": 2.9e-17, "DD-r²SCAN": 2.5e-19, "HISS": 3.9e-19, "r²SCAN": 3.5e-17}, "its_range_among_the_hybrids_in_decades": 2.1, "in_HSE06": {"coupling_eV_per_u½Å": 0.0012, "coupling_taken_at": "S_O–v_O(+1)", "Sommerfeld_factor_at_300_K": 1.0, "coefficient_at_300_K_cm³_per_s": 2.6e-10, "cross_section_cm²": {"150 K": 2.4e-17, "450 K": 3.2e-17}, "its_activation_energy_near_300_K_eV": 0.01}}, "agreement_between_methods": {"the_level_lies": {"in the gap's upper half": "HSE06, DD-r²SCAN and HISS", "in the gap's lower half": "r²SCAN"}, "the_lower_barrier_on_the_curves_is": {"the electron's": "HSE06, DD-r²SCAN and HISS", "neither, within 0.05 eV or both too high": "r²SCAN"}, "the_electron's_capture_is": {"inverted": "HSE06, DD-r²SCAN and HISS", "not inverted": "r²SCAN"}, "the_hole's_capture_is": {"inverted": "HSE06, DD-r²SCAN and HISS", "not inverted": "r²SCAN"}, "range_of_λ_among_the_hybrids_as_percent_of_its_mean": 15}, "atoms_in_HSE06": {"orbital_that_takes_the_carrier": "By Löwdin's projections at x = 0.5 and one k-point, which can make like atoms differ, it has 16% on Zn1 (mostly s), 15% on Zn2 (mostly s), 15% on Zn3 (mostly s), 8% on Zn4 (mostly s) and 7% on S1 (mostly p), and 6% on the half of the atoms that is furthest from the defect.", "bonds_and_near_distances_that_change_most_Å_from_+1_to_0": ["Zn4–Zn3 3.573 → 3.042", "Zn4–Zn2 3.562 → 3.040", "Zn1–Zn4 3.506 → 2.995", "Zn1–Zn3 3.079 → 2.692", "Zn1–Zn2 3.073 → 2.692", "Zn3–O4 1.931 → 1.999", "O1–Zn3 1.932 → 1.999", "Zn2–O3 1.930 → 1.997", "Zn2–O2 1.933 → 1.999"], "shortest_distances_between_a_vacancy's_neighbours_Å": ["Zn–Zn 3.07 → 2.69 (3.21 in the perfect crystal)", "Zn–Zn 3.08 → 2.69 (3.21 in the perfect crystal)", "Zn–Zn 3.37 → 2.89 (3.24 in the perfect crystal)", "Zn–Zn 3.51 → 3.00 (3.21 in the perfect crystal)", "Zn–Zn 3.56 → 3.04 (3.24 in the perfect crystal)", "Zn–Zn 3.57 → 3.04 (3.24 in the perfect crystal)"], "columns": "atom | place at x = 0, in Å from the defect's middle | move to x = 1, in Å | moments at x = 0 and 1, in μB | Bader charges likewise", "nearest_atoms": ["S1 | 0.78 -0.45 -1.23 | -0.01 0.01 -0.10 | 0.05 0.00 | -0.99 -1.00", "Zn1 | -1.08 0.63 -0.62 | 0.07 -0.04 0.24 | 0.18 0.00 | 0.93 0.80", "Zn2 | -2.49 -0.51 1.87 | 0.23 0.14 -0.06 | 0.16 0.00 | 1.10 0.96", "Zn3 | -0.81 2.42 1.87 | -0.01 -0.28 -0.06 | 0.16 0.00 | 1.10 0.96", "Zn4 | 1.07 -0.62 1.85 | -0.29 0.17 -0.07 | 0.08 0.00 | 1.22 1.12", "Zn5 | 2.69 0.59 -0.66 | -0.03 -0.02 0.00 | 0.00 0.00 | 1.23 1.22", "Zn6 | 0.84 -2.63 -0.66 | 0.00 0.04 0.01 | 0.00 0.00 | 1.23 1.22", "Zn7 | 0.82 -0.47 -3.54 | 0.00 -0.01 -0.06 | 0.01 0.00 | 1.24 1.23", "O1 | 0.83 3.22 1.23 | -0.04 -0.03 0.02 | 0.02 0.00 | -1.30 -1.30", "O2 | -2.37 -2.33 1.23 | 0.01 0.05 0.02 | 0.02 0.00 | -1.30 -1.30", "O3 | -4.02 0.46 1.22 | 0.03 -0.02 0.02 | 0.03 0.00 | -1.30 -1.31", "O4 | -2.42 3.27 1.23 | 0.03 -0.03 0.02 | 0.03 0.00 | -1.30 -1.31"]}, "curves_in_HSE06": {"columns": "x | Q in u½Å | the cell's energy in eV above its own minimum, of S_O–v_O(+1) | of S_O–v_O(0). Brackets mark a point that the curve leaves out, as one charge's electrons are changing their state there or before it, and a dash one that wasn't obtained.", "points": ["-2.68 | -13.85 | 2.744 | –", "-1.81 | -9.35 | 1.245 | (2.778)", "-0.99 | -5.14 | 0.526 | (2.002)", "-0.44 | -2.26 | 0.121 | (1.412)", "0.00 | 0.00 | 0.000 | 0.849", "0.25 | 1.29 | 0.045 | 0.531", "0.50 | 2.59 | 0.186 | 0.259", "0.75 | 3.88 | 0.432 | 0.071", "1.00 | 5.17 | 0.790 | 0.000", "1.36 | 7.02 | 1.509 | 0.181", "1.64 | 8.48 | (2.169) | 0.638", "1.91 | 9.88 | – | 1.446", "2.17 | 11.21 | – | 2.660"]}, "host_crystal": {"primitive_cell_Å": ["3.2354 0.0000 0.0000", "-1.6177 2.8020 0.0000", "0.0000 0.0000 5.2115"], "supercell_matrix": [[2, 4, -1], [1, -3, -1], [-4, -3, -1]], "nearest_image_Å": 12.4, "means_over_directions_in_r²SCAN": {"optical_permittivity": 4.36, "static_permittivity": 9.08, "mean_longitudinal_optical_phonon_meV": 70}, "masses_of_one_band_and_valley_in_HSE06": {"electron": {"density_of_states": 0.25, "harmonic_mean": 0.25}, "hole": {"density_of_states": 1.7, "harmonic_mean": 0.7}}}, "notes_on_the_results": {"notes_with_values_in_HSE06_unless_they_name_another_method": ["S_O–v_O(+1) is never the lowest charge (a negative U), by at least 0.26 eV: +2 and 0 are equal at 1.65 eV from the valence band's edge."]}, "run_times": ["HSE06 relaxation and search for lower electronic states in our DFT code, 3 runs (139 atoms): 19 to 20 s each on one H100.", "HSE06 in our DFT code: both charges' relaxations, the points of both curves, and the searches for lower electronic states (139 atoms): 138 s on one H100.", "HSE06 relaxation of the perfect supercell, and band edges in the primitive cell, in our DFT code (140 atoms): 13 s on one H200.", "HSE06 electron–phonon couplings with the band edges in our DFT code (139 atoms): 97 s on one H100.", "DD-r²SCAN in our DFT code: both charges' relaxations, the points of both curves, and the searches for lower electronic states (139 atoms): 173 s on one H100.", "DD-r²SCAN relaxation of the perfect supercell, and band edges in the primitive cell, in our DFT code (140 atoms): 17 s on one H200.", "HISS in our DFT code: both charges' relaxations, the points of both curves, and the searches for lower electronic states (139 atoms): 226 s on one H100.", "HISS relaxation of the perfect supercell, and band edges in the primitive cell, in our DFT code (140 atoms): 26 s on one H200.", "r²SCAN in our DFT code: both charges' relaxations, the points of both curves, and the searches for lower electronic states (139 atoms): 607 s on 32 vCPUs (AMD EPYC 9755).", "r²SCAN relaxation of the perfect supercell, and band edges in the primitive cell, in our DFT code (140 atoms): 12 s on 32 vCPUs (AMD EPYC)."]}